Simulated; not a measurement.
{"material": "amorphous Si₅₄Ge₂₇Al₁₉ oxide", "nominal_atomic_percent": {"Al": 6.54, "Ge": 9.29, "O": 65.58, "Si": 18.59}, "how_its_cells_were_made": "The learned potential PET-MAD-S 1.6 cooled 6 melts of about 98 atoms (starting temperature 3700 to 4400 K) at 81 to 97 K/ps, with its pressure corrected to DFT's, to 45% of their starting temperature, and then to 300 K in a few ps. VASP, in r²SCAN+rVV10 without spin, then relaxed each glass's atoms and volume at 0 K. Springs kept the hot anions from pairing. So fast a quench leaves more disorder than a real glass has, and the composition may really crystallise or unmix.", "cells": 6, "density": {"method": "The volume that VASP's r²SCAN+rVV10 gave after the learned potential's quench.", "known_error": "It was 4% from the measured density (root mean square) in 45 oxide glasses and dense films.", "caution": "Some of these results are doubtful; see the notes after them.", "g_per_cm3": 2.7, "notes_on_the_results": {"caution": ["In cell 4, 9.6% of the volume lies over 2.2 Å from any atom, where another cell of this glass has 3%. Such holes can put the density, the conductivity and the dielectric constants far under a dense film's."]}}, "thermal_conductivity": {"method": "Calculated by the harmonic theory of Allen and Feldman, in r²SCAN+rVV10 without spin, by our plane-wave PAW DFT code. That relaxed each cell's atoms again at its volume, to 0.003 eV/Å, and found its force constants by perturbation theory, at 500 eV and Γ. They were interpolated to 4×4×4 wavevectors, with the long-ranged forces of the Born charges. A mode's diffusivity sums its couplings to the others by the heat flux, and we gave that sum's delta function a Gaussian's standard deviation of 1.4 to 1.5 meV, which is four spacings of the lower half of the modes. The modes have Bose–Einstein statistics, and the structure is frozen at every temperature. Anharmonicity, the long free paths of sound waves, any electrons' heat and a film's interfaces are left out.", "known_error": "It usually reads low, and it failed its check on films. For about 55 bulk oxide glasses at room temperature, it gave a median 0.8 of the measured value, and 0.65 to 1.1 for eight in ten. About a quarter of those were measured as diffusivities, which we multiplied by our own heat capacities. For 19 oxide and nitride films the median was 0.8 too, but that range was 0.5 to 1.6, and it predicted the changes between one laboratory's films no better than assuming none. In–Zn and In–Ga–Zn oxides read 0.45 to 0.75, and no oxide of Hf or Zr could be checked. Other temperatures are nearly unchecked, and the cold values can be much lower still, as Si₃N₄'s was at 100 K.", "numerical_tests": "In tests on three to fourteen oxide cells each, other k-points, a higher cutoff or HSE06 moved the value at 300 K by under 2%. Twice the atoms moved Al₂O₃'s by 2%, and SiO₂'s by −1 ± 8%. VASP's force constants, with our own sum, agreed within 3% in two cells.", "at_300_k_w_per_m_k": 0.769, "its_standard_error_over_the_cells": 0.03, "by_cell_at_300_k_w_per_m_k": {"1": 0.73, "2": 0.854, "3": 0.698, "4": 0.704, "5": 0.792, "6": 0.837}, "thermal_diffusivity_at_300_k_mm2_per_s": 0.438, "by_temperature_w_per_m_k": {"100 K": 0.425, "150 K": 0.565, "200 K": 0.657, "250 K": 0.721, "300 K": 0.769, "400 K": 0.835, "500 K": 0.876, "600 K": 0.902}}, "minimum_thermal_conductivity": {"method": "Cahill and Pohl's formula, for comparison, with the speeds of sound from Voigt's averages of VASP's r²SCAN+rVV10 elastic constants. For those a learned potential proposed how the ions follow a strain.", "known_error": "For about 75 oxides and nitrides, the value at 300 K was a median 1.0 times the measured one, and 0.7 to 1.6 for eight in ten. Such cells' Young's moduli average about a fifth under the measured ones, so the speeds are probably a tenth low.", "longitudinal_and_transverse_speeds_km_per_s": [5.16, 3.01], "at_300_k_w_per_m_k": 0.92, "at_high_temperature_w_per_m_k": 1.0}, "thermodynamics": {"method": "Our harmonic sums over the same r²SCAN+rVV10 modes of our DFT code, at constant volume.", "known_error": "They weren't checked against measurements. They leave out anharmonicity, expansion, the glass transition and the configurational entropy.", "heat_capacity_j_per_g_k": {"100 K": 0.25, "150 K": 0.381, "200 K": 0.488, "250 K": 0.576, "300 K": 0.649, "400 K": 0.758, "500 K": 0.831, "600 K": 0.879}, "vibrational_entropy_at_300_k_j_per_k_and_mole_of_atoms": 15.8, "zero_point_energy_mev_per_atom": 95.1}, "vibrations": {"method": "Our sums over the same harmonic r²SCAN+rVV10 modes and Allen–Feldman diffusivities of our DFT code, with the cells pooled. A participation ratio is 1 where all atoms share a mode's energy equally.", "known_error": "They weren't checked against measurements. In four cells of various glasses, VASP's wavenumbers agreed within about 5 cm⁻¹ (root mean square). So small a cell describes the lowest band poorly, and overstates a localised mode's participation ratio.", "columns": ["per cent of the modes", "their mean diffusivity in mm²/s", "per cent of the conductivity at 300 K", "their mean participation ratio at Γ", "per cent of the infrared intensity at Γ, by the Born charges of every cell"], "by_wavenumber_per_cm": {"0 to 100": [7.3, 0.826, 21.6, 0.43, 0.2], "100 to 200": [13.4, 0.667, 30.9, 0.47, 0.9], "200 to 300": [14.2, 0.476, 21.8, 0.44, 3.4], "300 to 400": [12.7, 0.313, 11.5, 0.42, 6.0], "400 to 500": [9.4, 0.238, 5.6, 0.37, 6.8], "500 to 600": [6.7, 0.19, 2.7, 0.27, 4.9], "600 to 700": [6.7, 0.199, 2.3, 0.26, 5.0], "700 to 800": [6.5, 0.16, 1.4, 0.23, 7.1], "800 to 900": [4.5, 0.098, 0.5, 0.11, 9.5], "900 to 1000": [5.0, 0.104, 0.4, 0.09, 17.9], "1000 to 1100": [7.7, 0.183, 0.8, 0.17, 27.0], "1100 to 1200": [5.0, 0.253, 0.6, 0.14, 9.1], "1200 to 1300": [0.9, 0.133, 0.0, 0.05, 2.1]}}, "dielectric_response": {"method": "Perturbation theory in r²SCAN+rVV10 by our DFT code, on a shifted 2×2×2 mesh, with the ions' part from the harmonic modes at Γ. One soft mode can dominate that part in a cell, so these are medians over every cell.", "known_error": "These weren't themselves checked against measurements. In 356 oxide cells both constants were a median 2% above those of a method in VASP, whose static constant erred by about 25% against measured oxides. That one was 1.6 to 1.8 times too high for five of nine films with much La or Zr, and only 0.4 to 0.6 of the four highest measured constants, those of Nb₂O₅, SrTa₂O₆, LaLuO₃ and a bismuth borate.", "electronic_dielectric_constant": 2.33, "static_dielectric_constant": 4.83, "mean_born_charges_e": {"Al": 2.66, "Ge": 3.18, "O": -1.63, "Si": 3.23}}, "run_times": ["r²SCAN+rVV10 relaxation, perturbation theory with a field and Allen–Feldman sums in our DFT code, 6 runs (96 to 101 atoms): 370 to 598 s each on 16 vCPUs (AMD EPYC)."]}